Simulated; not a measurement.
{"formula": "Ca4PtBi", "space_group": "C2/c", "property": "plasma frequency and Fermi velocity", "method": {"name": "r²SCAN", "program": "The DFT code and BoltzTraP2 26.3.1", "known_error": "In our tests on 28 metals, its plasma frequencies missed the measured ones by 13% in the median and were mostly too high, most of all in the magnets Fe and FeSn, at 1.7 and 2.6 times the measured."}, "notes": ["BoltzTraP2 interpolated the bands from 446 irreducible k-points. The sums over the Fermi surface are at 300 K, without spin–orbit coupling. The plasma frequency is Drude's, unscreened. All electrons are taken to have one mean free path λ, which isn't calculated. Correlations that make electrons heavier are left out."], "structure": {"cell": {"a": 9.633, "b": 13.881, "c": 6.631, "beta": 120.58}, "sites": [["Ca", "8f", 0.1137, 0.1691, 0.0836], ["Ca", "8f", 0.22, 0.4393, 0.2978], ["Pt", "4e", 0, 0.0014, 0.25], ["Bi", "4e", 0, 0.6353, 0.25]], "relaxed_in": "r²SCAN", "starting_structure": "a calculated one from the Alexandria database"}, "values": {"plasma_frequency_eV": 2.29, "rms_fermi_velocity_1e5_m_per_s": 3.27, "resistivity_times_mean_free_path_1e-16_ohm_m2": 33.3, "lowest_plasma_frequency_eV": 1.93, "highest_plasma_frequency_eV": 2.63, "resistivity_times_mean_free_path_along_best_axis_1e-16_ohm_m2": 28.6, "resistivity_times_mean_free_path_along_worst_axis_1e-16_ohm_m2": 42.0}, "ground_state": {"method": "r²SCAN", "program": "dft", "energy_above_hull_meV_per_atom": 104, "magnetic_order": "none"}, "notes_on_the_results": {"notes": ["The plasma frequency is 2.63 eV at 10° from c, 2.23 at 10° from the normal to the bc plane and 1.93 along b, with a root mean square of 2.29. On their own k-mesh, these sums have 0.59 states per eV and atom at the Fermi level.", "The resistivity times λ is 28.6 × 10⁻¹⁶ Ω m² at 8° from [10−1], 32.0 at 16° from [101] and 42.0 along b, with a harmonic mean of 33.3."]}, "run_times": {"this_property": ["r²SCAN single point with band energies, 5 runs (12 atoms, 120 k-points): from 14 s (bands at 172 k-points) to 27 s (bands at 446 k-points) on 16 vCPUs, summing to 96 s.", "BoltzTraP2, band interpolation and Boltzmann transport, 3 runs (12 atoms, 6 bands): from 2 s (63 irreducible k-points) to 3 s (446 irreducible k-points) on 4 vCPUs (Intel Xeon), summing to 7 s.", "Together these used 26 vCPU-minutes."]}}